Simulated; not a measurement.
{"formula": "Y5ScN6", "space_group": "C2/m", "property": "large polarons", "method": {"name": "r²SCAN, by Fröhlich's model and Feynman's solution of it, from the band masses, the Born charges and the vibrations at Γ", "program": "dft", "known_error": "In our tests on six simple semiconductors and halides, the electrons' coupling lay within 20% of the value that follows from measurements in five (listed by Devreese, arXiv:cond-mat/0004497) and was half of it in CuCl (whose measured phonon we took from memory), and holes, edges of d or f bands and compounds of Pb, Bi or Po weren't tested."}, "notes": ["Masses are in electron masses, at the polar phonons' energy from each band edge, and α is the Fröhlich coupling. The model leaves out short-range forces, which can trap a carrier whatever its α.", "Here k is in the reciprocal vectors of the cell that is given."], "caution": "Some of these results are doubtful; see the notes after them.", "values": {"electron_frohlich_coupling": null, "electron_polaron_binding_meV": null, "electron_polaron_mass_m_e": null, "hole_frohlich_coupling": 0.976, "hole_polaron_binding_meV": 66, "hole_polaron_mass_m_e": 0.65, "mean_longitudinal_polar_phonon_meV": 66}, "structure": {"cell": {"a": 5.923, "b": 10.26, "c": 5.92, "beta": 109.47}, "sites": [["Y", "2a", 0, 0, 0], ["Y", "4g", 0, 0.335, 0], ["Y", "4h", 0, 0.1669, 0.5], ["Sc", "2d", 0, 0.5, 0.5], ["N", "4i", 0.2568, 0, 0.7452], ["N", "8j", 0.2443, 0.3375, 0.7455]], "relaxed_in": "r²SCAN", "starting_structure": "a calculated one from the Alexandria database"}, "ground_state": {"method": "r²SCAN", "program": "dft", "energy_above_hull_meV_per_atom": 35, "magnetic_order": "none"}, "notes_on_the_results": {"notes": ["ε∞ is 9.74 and ε₀ is 111, and 1/ε∞ − 1/ε₀, as a mean over directions, is 0.0936. The longitudinal polar modes that screen most lie between 52 and 71 meV.", "Electrons, at the zone-boundary point k = (0, 1, 0): the conductivity mass is 0.23, and α uses ⟨√m⟩² = 0.26. Summed over the polar modes, α is 0.69, and with a mean phonon of 67 meV the length √(ħ/2mω) is 14.7 Å. The polaron is bound by 46.3 meV, and its mass is 0.26. With the band's anisotropy, the coupling is taken to add to the polaron's mass as α = 0.84 would in a round band. By direction and band, the masses run from about 0.16 to 1.1 or more, so one mass stands for them only roughly. None of these numbers for the electrons counts as a value, since in r²SCAN another valley at the zone-boundary point k = (0.5, 0.5, −0.5), or a flat stretch of the band, lies within 0.05 eV of their edge, and the model leaves that out.", "Holes, at Γ: the conductivity mass is 0.55, and α uses ⟨√m⟩² = 0.53, over 3 bands. Summed over the polar modes, α is 0.98, and with a mean phonon of 66 meV the length √(ħ/2mω) is 10.4 Å. The polaron is bound by 65.7 meV, and its mass is 0.65. By direction and band, the masses run from about 0.18 to 1.0 or more, so one mass stands for them only roughly.", "With so narrow a calculated gap, ε∞ and a light band's mass can be far off, and the polarons' values with them.", "The remaining notes are on the crystal's structure and ground state.", "At its size, the gap in r²SCAN is typically 20 to 40% too narrow, by our tests, and can be under half the real one."]}, "run_times": {"this_property": ["r²SCAN DFPT Γ-point phonons, permittivity and Born charges with their ground state (12 atoms, 135 k-points, 525-point k-mesh for the density and further k-points of its own for the field's response): 1.7 min on 16 vCPUs (AMD EPYC).", "r²SCAN single point with band energies, 2 runs (12 atoms, 135 k-points, bands at 105 k-points): 9 s each on 16 vCPUs (AMD EPYC).", "r²SCAN single point with band energies, 2 runs (12 atoms, 135 k-points, bands at 25 k-points): 13 to 14 s each on 4 vCPUs (AMD EPYC).", "Together these used 33 vCPU-minutes."]}}